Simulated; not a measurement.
{"formula": "SmMn6Ge6", "space_group": "P6/mmm", "property": "magnetic moments under pressure", "method": {"name": "r²SCAN, from cells of slightly less and more volume with the shape and atoms relaxed, at 0 K", "program": "our DFT code", "known_error": "In our tests of r²SCAN on three strongly magnetic metals, the net moment's fall with pressure was within 12% of the measured one in two of them, but three times too small in YFe₂, and in 29 crystals whose d ln m/d ln V was 1 or more, another meta-GGA found no magnetic order in half, and typically differed by a factor of two in the rest; none of those tests used our PAW files with 4f in the core."}, "notes": ["r²SCAN can give V, Cr or Mn moments that are too large, or that the real metal lacks, and may then make it far too soft. In one test, on ten metals in which a third or more of the atoms were of those elements and had at least 1 μB, three bulk moduli were 24 to 43% below the measured ones, and the rest within 18%.", "The remaining notes are on the crystal's structure and ground state.", "Sm is calculated as trivalent, with its 4f electrons held in the core, so their moment and levels are left out. Its PAW file is pslibrary's, regenerated with an added f projector that was set by agreement with VASP.", "r²SCAN can give a metal moments that are too large, or that the real one lacks, and can choose the wrong order."], "structure": {"cell": {"a": 5.208, "c": 8.175}, "sites": [["Sm", "1a", 0, 0, 0], ["Mn", "6i", 0.5, 0, 0.2525], ["Ge", "2c", "1/3", "2/3", 0], ["Ge", "2d", "1/3", "2/3", 0.5], ["Ge", "2e", 0, 0, 0.3463]], "relaxed_in": "r²SCAN", "starting_structure": "a calculated one from the Materials Project"}, "values": {"log_moment_slope_with_log_volume": 1.1, "hydrostatic_bulk_modulus_GPa": 126}, "ground_state": {"method": "r²SCAN", "program": "our DFT code", "energy_above_hull_meV_per_atom": 65, "magnetic_order_without_4f_moments": "antiferromagnetic"}, "notes_on_the_results": {"notes": ["With 2% less and more volume (steps of 0.02 in ln V), and the shape and atoms relaxed, in the same magnetic order, the pressure changes by +2.70 and −2.34 GPa, which is a bulk modulus of 126 GPa. Each 1% of volume changes a by 0.37% and c by 0.27%.", "The integral of the spin density's size, which is 1.32 μB per atom, changes by −2.04% when squeezed and by +2.35% when stretched, so d ln m/d ln V is 1.10."]}, "run_times": {"this_property": ["Our DFT code, r²SCAN relaxation in a fixed cell, 5 runs (26 atoms, 300 k-points, spin-polarised): from 42 s (2 steps) to 90 s (4 steps) on 16 vCPUs (AMD EPYC), summing to 5.9 min."]}}